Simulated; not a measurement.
{"series": "S on the O site of amorphous SiO₂ in a stack of amorphous SiO₂ on monolayer MoS₂, by its depth at interface 2, monolayer MoS₂ over amorphous SiO₂", "what_changes": "its depth, and with it the local bonds and strain, and the potential of any built-in field, which in a glass is an accident of this small cell", "about": "These values are gathered from the members' own records, and the series may have further members that aren't given here. A pair of members is compared in the methods that have both. The methods disagree on it if two put it in opposite orders, each by more than any stated margin, and it's otherwise too close to tell if one is within that margin. Signs are counted likewise. A percentage is null where the mean size is within the margin. Agreement between methods doesn't show that they're right.", "quantities": [{"quantity": "the formation energy of charge 0, in eV, with atoms exchanged with their elements", "methods_and_checks": ["Plane-wave PAW DFT, with waves that fade out about a cutoff of 510 eV and end at 561, the one k-point (¼, ¼, ¼) and 0.01 eV of Gaussian smearing. The meta-GGA r²SCAN and the screened hybrid HSE06 each relaxed all the atoms, at a fixed lattice. In this stack r²SCAN has rVV10 and HSE06 has D3(BJ), and the others have no dispersion. In the model that corrects for periodic images, the sheet has its bulk crystal's permittivities over one layer's spacing, and a further 0.6 Å of vacuum, with smoothed edges, parts it from the insulator on each side. That width was fitted to the far atoms' potentials in 58 charged states of such stacks with glasses, and in five with h-BN. Each cell is a periodic stack of 200 to 350 atoms or so, and a charge's images are corrected for in a model of layered dielectrics. Each charge has the lowest form that a search found near that site with the charge kept at the defect. Where a level lies outside the stack's gap, one of its charges is only metastable, and may lie several eV over a form that gives its carrier to the bands. A layer's band edges are calculated apart, in the same functional on a k-mesh, and lined up by the potential at its inner atoms. They are the bulk material's, and lack a thin layer's confinement, though a monolayer's are those of the lone sheet. A crystal's have r²SCAN's shift from spin–orbit coupling, which nothing else has, and a glass's lie in the tails of its bands. Against 10 measured levels of dangling bonds at Si and SiC under SiO₂, HSE06 was 0.58 eV off on average (28% of the gap). That failed our check, as it did no better between like cases than predicting no change. On Si its +1/0 levels were on average 0.31 eV too low (28%), and its 0/−1 levels 0.13 eV too high (12%). On SiC those of a C adatom over a second-layer C, which may not be the measured centre, were 2.01 eV too high (62%). Against 46 measured levels of main-group defects in bulk crystals, placed in the middle of such stacks' channels, HSE06 gave a value for 43, and was 0.13 eV off on average (7% of the gap). That missed our marks, but beat predicting no change between like cases. Against 24 measured levels of transition metals placed likewise, HSE06 was 0.18 eV off on average (13% of the gap). That passed our check. Against 9 measured levels in insulators, which are less surely assigned, HSE06 gave a value for 7, and was 0.54 eV off on average (8% of the insulator's calculated gap), mostly too low. That missed our marks, but beat predicting no change between like cases. Against 36 measured valence offsets at insulators, HSE06 was 0.73 eV off on average (36% of their size), mostly too low. That missed our marks, but beat predicting no change between like cases. HSE06's isotropic hyperfine couplings were a median of 22% from 9 measured ones. That missed our marks, but beat predicting no change between like cases."], "members": [{"member": "7.0 Å into the amorphous SiO₂ from interface 2, monolayer MoS₂ over amorphous SiO₂ (at O170, which was bonded to two Si)", "note": "The starts as sulfite, in charge +6, lay too high to count or didn't keep that charge at the defect, in HSE06 too. A cell of twice the area moves HSE06's energy of charge +2 by +0.17 eV, so the values aren't converged to better than that.", "HSE06": 3.3, "HISS": 3.57, "r²SCAN": 3.42}, {"member": "4.1 Å into the amorphous SiO₂ from interface 2, monolayer MoS₂ over amorphous SiO₂ (at O162, which was bonded to two Si)", "HSE06": 3.21, "HISS": 3.48, "r²SCAN": 3.34}, {"member": "3.2 Å into the amorphous SiO₂ from interface 2, monolayer MoS₂ over amorphous SiO₂ (at O150, which was bonded to two Si)", "HSE06": 3.34, "HISS": 3.61, "r²SCAN": 3.47}, {"member": "2.5 Å into the amorphous SiO₂ from interface 2, monolayer MoS₂ over amorphous SiO₂ (at O139, which was bonded to two Si)", "HSE06": 3.03, "HISS": 3.33, "r²SCAN": 3.17}], "agreement": {"margin": 0.05, "all methods": {"on_each_member's_sign": {"agree": 4, "disagree": 0}, "on_each_pair's_order": {"agree": 5, "disagree": 0, "too_close_to_tell": 1}}, "HISS against HSE06": {"on_each_member's_sign": {"agree": 4, "disagree": 0}, "on_each_pair's_order": {"agree": 5, "disagree": 0, "too_close_to_tell": 1}, "mean_difference": 0.278, "mean_absolute_difference_as_percent_of_the_mean_size": 8.6, "mean_absolute_difference_in_changes_between_members_as_percent_of_their_mean_size": 8.8}, "r²SCAN against HSE06": {"on_each_member's_sign": {"agree": 4, "disagree": 0}, "on_each_pair's_order": {"agree": 5, "disagree": 0, "too_close_to_tell": 1}, "mean_difference": 0.13, "mean_absolute_difference_as_percent_of_the_mean_size": 4.0, "mean_absolute_difference_in_changes_between_members_as_percent_of_their_mean_size": 5.9}}}]}